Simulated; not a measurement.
{"material": "amorphous SiO₂/largely crystalline HfO₂ with an oxide layer of 75% Mg and 25% Sc", "family": "dipole layers between amorphous silica and largely crystalline hafnia", "design": {"dopant": "Mg", "codopant": "Sc", "share": 25}, "added_cations_1e14_per_cm2": {"Mg": 5.44, "Sc": 1.81}, "method": "Learned potentials made this structure. NEP89 quenched the two films, and PET-MAD relaxed them, and then, with every mass set to 25 u, melted the middle of the stack at 5000 K, held it at 3200 K for 4.5 ps, cooled it to 1400 K in 9 ps and then to 100 K, and relaxed it. r²SCAN at 500 eV (PAW, Γ point, dipole correction) then relaxed it for up to 12 steps, towards 0.12 eV/Å. Atoms tagged 0 stayed where the potentials put them, and those tagged 2 moved as one body. The undoped stacks' and crystalline oxides' values were calculated beforehand in the DFT code, with the same PAW files. A threshold shift is the vacuum step of a blank, which is the same stack with a layer of HfO₂, less this stack's.", "check_against_measurements": "This method missed its check: for six elements, differences between mean shifts were 0.32 V off, where 0.25 was allowed and predicting no change gives 0.44. That supports a large change's direction, and not its size. The other quantities are unchecked. Measured with Sc alone, in other stacks: −0.05 V for a whole film of its oxide, with fixed charge taken out (Adachi et al., ECS Transactions 11(4), 157, 2007).", "limits": "There is no silicon channel, gate metal or fixed charge, and the layer was put at the interface by hand. The potentials have no explicit long-range electrostatics. PET-MAD's energies favour large dipoles more than r²SCAN's do, so it probably exaggerates differences between layers. The slab's free faces can set its gap. The melt's height is fixed by an assumed volume for each oxide, which the added thickness mostly repeats.", "note": "This is one small glass. Its step scatters from glass to glass by 0.6 to 1.2 V, depending on the layer, so only the mean of many is a prediction. A state's shares are as the DFT code divides it among the atoms, and another division would give other shares.", "zero_of_the_shifts": "The blank only adds HfO₂ to HfO₂, which should shift nothing, yet its vacuum step lies 0.26 ± 0.05 V from that of the stack with no layer, for an unknown cause. So the zero of these shifts is unsure by about that much, and those from the blank were mostly more negative than the measured ones.", "threshold_shift_of_all_cells_V": {"mean": -0.385, "standard_error": 0.079, "cells": 128, "mean_from_the_stack_with_no_layer": -0.121}, "r2SCAN": {"vacuum_step_hafnia_less_silica_eV": -2.422, "slab_gap_eV": 3.187, "highest_filled_state_shares": {"O": 0.94, "Si": 0.03, "Hf": 0.0, "Mg": 0.01, "Sc": 0.01}, "lowest_empty_state_shares": {"O": 0.38, "Si": 0.0, "Hf": 0.42, "Mg": 0.02, "Sc": 0.17}, "threshold_shift_V": 0.564, "largest_force_left_eV_per_angstrom": 0.07, "dopants": {"Mg": {"effective_coordination_number": 4.51, "oxygen_bond_angstrom": 2.027, "share_of_its_oxygens_on_Si": 0.44, "share_of_its_oxygens_on_Hf": 0.72}, "Sc": {"effective_coordination_number": 3.98, "oxygen_bond_angstrom": 2.039, "share_of_its_oxygens_on_Si": 0.56, "share_of_its_oxygens_on_Hf": 0.44}}, "Si_O_Si_bridges": 39, "oxygens_on_one_Si": 18, "O_O_bonds": 0}, "structure_from_the_learned_potentials": {"cell_angstrom": [10.5, 10.5, 28.0], "elements": "O O Si O Si O O O O O Si Si O O O O O O O Si O O Si O O O O O Si O O O O Si O Si O Si O O Si O O O Si O O O Si O Si Si Si Si Si O O O O O O O O O Si Si Si Si O Si O Si Hf O O O Hf Hf O O O O O O Hf Hf O O O O O O O O O O O O O O O Hf Hf O O Hf Hf O O Hf Hf O O O Hf O O Hf Hf Hf O Hf O O O O O Hf O O Hf Hf O Hf O O O O Hf Hf O O Hf Hf Mg O Mg O Sc Mg O Mg O O O O Sc Mg O O Mg", "tags": "00010011011110000011101100110101000001010110010010111111110011111000000011221221212122212111122122222211211112222122112211212112221121111212111211111111111111111", "positions_angstrom": [[3.497, 2.172, 6.128], [4.709, 10.22, 8.455], [0.591, 2.062, 8.489], [7.36, 2.522, 9.292], [2.102, 1.363, 6.138], [1.678, 7.81, 5.03], [0.697, 2.033, 10.095], [5.149, 10.499, 13.748], [9.574, 1.588, 8.146], [8.873, 0.595, 10.373], [6.008, 3.398, 9.078], [9.817, 6.615, 16.147], [2.866, 4.239, 11.862], [1.025, 2.388, 5.472], [9.637, 4.157, 6.22], [4.038, 8.484, 5.682], [7.383, 0.137, 8.097], [5.687, 0.768, 6.288], [4.77, 8.408, 10.388], [6.44, 0.058, 12.688], [0.07, 5.924, 9.913], [10.448, 8.305, 8.763], [4.674, 10.029, 10.121], [5.294, 3.788, 10.469], [1.365, 6.654, 7.41], [8.922, 6.267, 7.841], [8.507, 7.592, 10.199], [2.326, 7.878, 9.696], [2.509, 8.99, 5.788], [8.277, 7.13, 15.765], [2.26, 10.498, 5.262], [3.211, 0.105, 10.541], [4.19, 7.248, 8.058], [8.236, 1.189, 8.965], [9.948, 6.637, 5.495], [6.011, 10.142, 7.429], [7.526, 5.428, 5.801], [3.853, 7.346, 9.608], [5.747, 3.474, 6.202], [5.178, 5.621, 12.324], [4.978, 2.168, 6.742], [2.889, 2.974, 14.771], [9.413, 5.439, 17.205], [4.911, 2.234, 8.385], [9.001, 5.64, 6.349], [8.804, 6.761, 12.959], [5.216, 6.1, 6.162], [1.629, 1.094, 7.686], [10.242, 1.15, 11.078], [0.963, 3.523, 7.849], [4.255, 4.764, 11.268], [9.589, 6.918, 9.179], [1.918, 7.999, 13.285], [2.253, 0.07, 11.837], [9.639, 5.45, 13.519], [3.766, 5.865, 10.173], [5.009, 1.999, 15.723], [0.653, 10.331, 11.451], [6.573, 4.87, 8.255], [2.074, 9.091, 7.34], [0.752, 7.608, 12.264], [5.819, 0.125, 11.117], [10.004, 1.997, 12.392], [2.695, 9.364, 12.822], [4.56, 6.365, 13.622], [6.244, 4.941, 6.648], [4.938, 7.596, 6.69], [1.471, 7.997, 8.336], [6.199, 8.6, 6.962], [1.042, 6.544, 5.811], [1.518, 5.007, 5.527], [0.704, 3.779, 6.247], [1.622, 9.185, 16.543], [6.05, 4.687, 17.111], [6.298, 6.408, 21.155], [9.798, 3.885, 20.965], [6.04, 3.761, 18.907], [8.048, 5.292, 21.447], [8.044, 9.171, 22.901], [9.937, 10.343, 17.281], [6.298, 3.883, 20.963], [9.344, 2.464, 17.921], [2.798, 6.407, 21.157], [5.9, 7.434, 17.144], [4.547, 5.293, 21.447], [1.046, 0.045, 21.433], [8.051, 6.732, 22.967], [1.513, 8.312, 14.809], [9.797, 1.164, 21.147], [0.278, 4.754, 12.645], [1.279, 9.353, 18.763], [3.068, 5.072, 17.18], [4.594, 10.349, 19.206], [4.545, 9.172, 22.905], [4.548, 6.732, 22.97], [4.724, 7.712, 19.361], [6.295, 9.136, 20.952], [4.546, 3.918, 22.916], [9.798, 6.41, 21.145], [4.546, 1.477, 22.962], [9.798, 9.138, 20.95], [6.298, 7.882, 22.538], [8.743, 2.442, 13.874], [8.138, 10.228, 19.238], [2.798, 9.133, 20.951], [4.888, 0.993, 17.536], [0.297, 1.887, 16.409], [4.597, 5.302, 14.807], [1.534, 2.696, 17.725], [1.047, 5.293, 21.446], [9.798, 7.88, 22.532], [1.048, 3.919, 22.918], [1.047, 1.476, 22.964], [8.449, 4.394, 13.92], [2.798, 7.882, 22.538], [2.797, 1.159, 21.146], [10.487, 6.018, 14.838], [4.171, 3.877, 15.996], [9.798, 2.626, 22.545], [6.297, 2.625, 22.543], [4.23, 2.797, 18.156], [3.509, 1.048, 14.554], [8.046, 3.918, 22.92], [6.593, 1.928, 18.286], [2.796, 3.883, 20.962], [4.491, 5.015, 19.377], [8.061, 7.696, 18.669], [4.546, 0.043, 21.431], [1.043, 6.731, 22.967], [6.297, 1.16, 21.149], [6.26, 8.788, 18.87], [7.477, 6.127, 17.439], [8.047, 1.476, 22.966], [2.549, 4.002, 18.785], [3.249, 8.089, 17.105], [3.051, 6.83, 13.238], [0.984, 5.063, 19.358], [1.046, 9.171, 22.904], [8.165, 0.957, 17.481], [8.047, 0.046, 21.432], [7.775, 4.923, 19.175], [0.056, 7.782, 17.031], [9.779, 8.949, 18.733], [2.797, 2.625, 22.541], [7.405, 7.631, 13.97], [5.448, 7.613, 14.204], [9.748, 4.194, 18.819], [0.124, 2.885, 14.778], [4.98, 8.716, 15.884], [3.154, 8.803, 19.1], [6.341, 10.021, 17.097], [4.245, 6.485, 17.908], [7.25, 1.429, 12.993], [3.749, 10.313, 16.252], [8.628, 1.392, 15.593], [1.56, 0.515, 15.59], [9.284, 8.304, 11.755], [1.323, 5.682, 11.296], [2.437, 1.378, 12.774], [7.511, 9.273, 12.821], [1.542, 3.27, 13.206]]}, "structure_after_r2SCAN": {"cell_angstrom": [10.5, 10.5, 28.0], "elements": "O O Si O Si O O O O O Si Si O O O O O O O Si O O Si O O O O O Si O O O O Si O Si O Si O O Si O O O Si O O O Si O Si Si Si Si Si O O O O O O O O O Si Si Si Si O Si O Si Hf O O O Hf Hf O O O O O O Hf Hf O O O O O O O O O O O O O O O Hf Hf O O Hf Hf O O Hf Hf O O O Hf O O Hf Hf Hf O Hf O O O O O Hf O O Hf Hf O Hf O O O O Hf Hf O O Hf Hf Mg O Mg O Sc Mg O Mg O O O O Sc Mg O O Mg", "tags": "00010011011110000011101100110101000001010110010010111111110011111000000011221221212122212111122122222211211112222122112211212112221121111212111211111111111111111", "positions_angstrom": [[3.497, 2.172, 6.128], [4.709, 10.22, 8.455], [0.591, 2.062, 8.489], [7.362, 2.52, 9.298], [2.102, 1.363, 6.138], [1.678, 7.81, 5.03], [0.702, 1.98, 10.098], [5.102, 10.438, 13.584], [9.574, 1.588, 8.146], [8.868, 0.571, 10.359], [6.01, 3.392, 9.066], [9.774, 6.324, 16.196], [2.842, 4.181, 11.854], [1.025, 2.388, 5.472], [9.637, 4.157, 6.22], [4.038, 8.484, 5.682], [7.383, 0.137, 8.097], [5.687, 0.768, 6.288], [4.797, 8.35, 10.383], [6.453, -0.033, 12.619], [0.043, 5.926, 9.927], [10.448, 8.305, 8.763], [4.705, 9.967, 10.104], [5.281, 3.776, 10.453], [1.365, 6.654, 7.41], [8.922, 6.267, 7.841], [8.49, 7.574, 10.194], [2.33, 7.884, 9.692], [2.509, 8.99, 5.788], [8.24, 6.87, 15.826], [2.26, 10.498, 5.262], [3.242, -0.013, 10.592], [4.19, 7.248, 8.058], [8.236, 1.189, 8.965], [9.948, 6.637, 5.495], [6.011, 10.142, 7.429], [7.526, 5.428, 5.801], [3.843, 7.319, 9.604], [5.747, 3.474, 6.202], [5.14, 5.556, 12.333], [4.978, 2.168, 6.742], [2.904, 2.762, 14.726], [9.355, 5.107, 17.203], [4.911, 2.234, 8.385], [9.001, 5.64, 6.349], [8.822, 6.652, 13.002], [5.216, 6.1, 6.162], [1.629, 1.094, 7.686], [10.252, 1.063, 11.058], [0.963, 3.523, 7.849], [4.224, 4.721, 11.252], [9.582, 6.921, 9.167], [1.885, 7.876, 13.349], [2.231, -0.055, 11.836], [9.614, 5.3, 13.526], [3.721, 5.846, 10.19], [4.946, 1.708, 15.747], [0.647, 10.217, 11.397], [6.573, 4.87, 8.255], [2.074, 9.091, 7.34], [0.804, 7.459, 12.257], [5.894, 0.065, 11.039], [10.026, 1.853, 12.412], [2.621, 9.289, 12.924], [4.574, 6.218, 13.683], [6.244, 4.941, 6.648], [4.938, 7.596, 6.69], [1.471, 7.997, 8.336], [6.199, 8.6, 6.962], [1.042, 6.544, 5.811], [1.518, 5.007, 5.527], [0.704, 3.779, 6.247], [1.496, 8.989, 16.565], [6.041, 4.295, 17.098], [6.214, 6.029, 21.153], [9.714, 3.506, 20.964], [5.97, 3.396, 18.9], [7.963, 4.914, 21.446], [7.959, 8.793, 22.899], [9.846, 9.971, 17.218], [6.213, 3.504, 20.962], [9.265, 2.109, 17.956], [2.713, 6.028, 21.155], [5.79, 7.042, 17.207], [4.463, 4.914, 21.445], [0.962, -0.334, 21.431], [7.966, 6.354, 22.966], [1.329, 8.16, 14.828], [9.712, 0.785, 21.145], [0.24, 4.616, 12.626], [1.163, 9.137, 18.834], [3.022, 4.73, 17.17], [4.509, 10.02, 19.2], [4.46, 8.794, 22.903], [4.463, 6.353, 22.969], [4.604, 7.402, 19.398], [6.21, 8.757, 20.95], [4.461, 3.54, 22.915], [9.713, 6.031, 21.144], [4.461, 1.098, 22.96], [9.713, 8.76, 20.948], [6.214, 7.503, 22.536], [8.743, 2.301, 13.866], [8.054, 9.894, 19.216], [2.713, 8.754, 20.949], [4.801, 0.662, 17.516], [0.209, 1.655, 16.369], [4.623, 5.109, 14.829], [1.433, 2.374, 17.758], [0.962, 4.914, 21.444], [9.713, 7.502, 22.531], [0.964, 3.54, 22.916], [0.962, 1.097, 22.962], [8.417, 4.249, 13.916], [2.713, 7.503, 22.536], [2.712, 0.781, 21.144], [10.463, 5.795, 14.87], [4.178, 3.627, 15.965], [9.713, 2.247, 22.544], [6.212, 2.247, 22.542], [4.15, 2.436, 18.204], [3.481, 0.809, 14.493], [7.961, 3.54, 22.918], [6.516, 1.568, 18.247], [2.711, 3.504, 20.96], [4.433, 4.674, 19.37], [7.968, 7.345, 18.708], [4.461, -0.335, 21.43], [0.958, 6.353, 22.966], [6.212, 0.781, 21.148], [6.166, 8.432, 18.882], [7.417, 5.785, 17.45], [7.962, 1.098, 22.964], [2.482, 3.657, 18.775], [3.117, 7.814, 17.15], [3.069, 6.769, 13.45], [0.919, 4.722, 19.363], [0.961, 8.793, 22.902], [8.114, 0.635, 17.441], [7.962, -0.332, 21.43], [7.702, 4.572, 19.184], [0.023, 7.454, 17.116], [9.684, 8.626, 18.741], [2.712, 2.247, 22.54], [7.435, 7.555, 14.022], [5.487, 7.447, 14.273], [9.683, 3.85, 18.827], [0.106, 2.737, 14.8], [4.846, 8.352, 15.989], [3.048, 8.52, 19.098], [6.217, 9.639, 17.082], [4.108, 6.175, 17.973], [7.26, 1.328, 12.971], [3.658, 10.009, 16.182], [8.618, 1.182, 15.571], [1.47, 0.303, 15.6], [9.308, 8.172, 11.761], [1.28, 5.57, 11.285], [2.386, 1.265, 12.75], [7.51, 9.178, 12.82], [1.538, 3.136, 13.192]]}, "run_times": ["melt and quench of 2 cells with the learned potential PET-MAD, 64 runs (161 atoms): 1,972 to 5,791 s each on 4 vCPUs (AMD EPYC, Intel Xeon).", "r²SCAN relaxation, 128 runs (161 atoms): 85 to 767 s each on 16 vCPUs (AMD EPYC, Intel Xeon).", "HSE06 single point, 4 runs (161 atoms): 411 to 1,130 s each on 16 vCPUs (AMD EPYC, Intel Xeon)."]}